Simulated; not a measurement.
{"formula": "NH4MnPO4·H2O", "space_group": "Pnma", "property": "effective masses", "method": {"name": "r²SCAN+U+rVV10 without spin–orbit coupling or phonons, as the bare bands' conductivity masses, averaged over each edge's carriers at 300 K", "program": "The DFT code and BoltzTraP2 26.3.1"}, "notes": ["The layers lie in the bc plane.", "A carrier's mass is the harmonic mean over directions.", "The distance to the next band is the least at one k-point, among the states within 0.1 eV of the edge.", "The moments are held in their order, which a real crystal may have lost at 300 K. Another order, even of nearly the same energy, can halve or double a heavy mass.", "Values are capped at 50 mₑ. A heavier mass is only rough, and the interpolation's noise can make it far too light.", "These masses can depend strongly on the U, and with the same U two codes differed by a quarter in one of our tests. Real carriers in such a crystal may hop as small polarons, which are left out.", "Coordinates of k are in the reciprocal axes of the conventional cell.", "The remaining notes are on the crystal's structure and ground state.", "In our tests on oxides of divalent Mn or Ni, the gap in r²SCAN with a U was mostly too narrow, by up to 1.8 eV.", "r²SCAN+U+rVV10 can choose the wrong magnetic order, or give one to a crystal that really has none."], "caution": "Some of these results are doubtful; see the notes after them.", "structure": {"cell": {"a": 17.586, "b": 5.703, "c": 4.826}, "sites": [["N", "4c", 0.0139, 0.25, 0.2461], ["H", "4c", 0.4785, 0.25, 0.4275], ["H", "4c", 0.4822, 0.25, 0.0706], ["H", "8d", 0.0469, 0.1013, 0.2433], ["H", "8d", 0.1506, 0.1141, 0.8178], ["Mn", "4c", 0.2377, 0.25, 0.3738], ["P", "4c", 0.3504, 0.25, 0.8062], ["O", "4c", 0.1441, 0.25, 0.6968], ["O", "4c", 0.3347, 0.25, 0.1158], ["O", "4c", 0.4367, 0.25, 0.7533], ["O", "8d", 0.1867, 0.5336, 0.1617]], "relaxed_in": "r²SCAN+U+rVV10 (U = 1.7 eV on Mn)", "starting_structure": "a calculated one from the Materials Project"}, "values": {"electron_mass_mₑ": 0.48, "electron_masses_by_direction_mₑ": {"along b": 0.46, "along a": 0.48, "along c": 0.49}, "electron_mass_within_layers_mₑ": 0.48, "electron_density_of_states_mass_mₑ": 0.48, "effective_density_of_conduction_states_at_300_K_per_cm3": 8.3e+18, "conduction_bottom_at": "Γ", "distance_to_the_next_conduction_band_of_its_spin_eV": 0.41, "hole_mass_mₑ": 8.5, "hole_masses_by_direction_mₑ": {"along b": 3.1, "along c": 34, "along a": "over 50"}, "hole_mass_within_layers_mₑ": 5.7, "hole_density_of_states_mass_mₑ": 11, "effective_density_of_valence_states_at_300_K_per_cm3": 8.9e+20, "valence_top_at": "zone-boundary point k = (0, 0, 0.5)", "distance_to_the_next_valence_band_of_its_spin_eV": 0.0}, "ground_state": {"method": "r²SCAN+U+rVV10", "program": "dft", "energy_above_hull_meV_per_atom": 0, "magnetic_order": "antiferromagnetic"}, "notes_on_the_results": {"notes": ["Holes, whose edge lies at the zone-boundary point k = (0, 0, 0.5): 3.13 mₑ along b, 33.5 along c and 620 along a, with a harmonic mean of 8.55. Within the layers the mass runs from 3.13 mₑ along b to 33.5 along c, with a harmonic mean of 5.72. Their density-of-states mass, with all bands and valleys, is 10.8 mₑ. Two bands of one spin meet at the edge."], "on_the_method": {"known_error": "We have no test on magnets or on bands as narrow as its holes', whose masses depend strongly on the functional and the U, and whose real carriers often hop as small polarons."}}, "run_times": {"this_property": ["r²SCAN+U+rVV10 single point with band energies, 7 runs (56 atoms, 100 k-points, spin-polarised): from 59 s (bands at 1 k-point) to 4.1 min (bands at 320 k-points) on 16 vCPUs (AMD EPYC), summing to 18 min.", "BoltzTraP2, band interpolation and Boltzmann transport (56 atoms, 12 bands, 266 irreducible k-points): 9 s on 4 vCPUs (AMD EPYC).", "Together these used 4.8 vCPU-hours."]}}